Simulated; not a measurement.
{"formula": "ZnGa6Sn", "space_group": "P4/mmm", "property": "relaxed structure and formation energy", "method": {"name": "r²SCAN", "program": "dft", "known_error": "On alloys and other crystals with few anions or none in our tests, it missed measured formation enthalpies by 0.05 eV per atom and volumes by 1.5% on average. Its competing phases and elements may have used any of our builds. Put on one zero, their energies agreed within 0.13 meV per atom in nine of ten, but about one magnetic run in fifty ended in another state."}, "notes": ["DFT took every step of the relaxation. No distortion of lower symmetry was looked for, except any that an order of spins or orbitals brings, so the crystal may be unstable against one.", "The values with spin–orbit coupling rest on a further run, with no atom moved. All the others leave it out.", "The hull is built from a list of measured and predicted phases of these elements, in the same method. Most of those were relaxed by a learned potential and then loosely by DFT, which in a few left the potential's cell as it was.", "The states at the Fermi level are averaged over about 0.1 eV.", "A label such as Ga1 counts that element's sites, in the structure's order.", "The formation energy is relative to hcp Zn, α-Ga and grey Sn.", "Our list of phases has no other structure of this formula, so none was compared.", "r²SCAN puts grey tin, the reference for Sn, about 0.1 eV per atom too far below white tin, the metal (against the real difference in Mehl et al., arXiv:2010.07168). So a metal's formation energy can be about 0.1 eV too high for each Sn atom, as our fit to measured intermetallics also finds, with a wide scatter. That changes its energy above the hull only where elemental Sn is a competing phase."], "caution": "Some of these results are doubtful; see the notes after them.", "structure": {"cell": {"a": 4.193, "c": 8.542}, "sites": [["Zn", "1a", 0, 0, 0], ["Ga", "1c", 0.5, 0.5, 0], ["Ga", "1d", 0.5, 0.5, 0.5], ["Ga", "4i", 0, 0.5, 0.227], ["Sn", "1b", 0, 0, 0.5]], "relaxed_in": "r²SCAN", "before_relaxation": {"source": "a calculated one from the Alexandria database", "space_group": "P4/mmm", "cell": {"a": 4.347, "c": 8.226}, "sites": [["Zn", "1a", 0, 0, 0], ["Ga", "1c", 0.5, 0.5, 0], ["Ga", "1d", 0.5, 0.5, 0.5], ["Ga", "4i", 0, 0.5, 0.2286], ["Sn", "1b", 0, 0, 0.5]]}}, "values": {"formation_energy_eV_per_atom": 0.171, "energy_above_hull_meV_per_atom": 171, "cohesive_energy_eV_per_atom": 2.55, "band_gap_eV": 0.0, "states_at_fermi_level_per_eV_per_atom": 0.42, "unenhanced_sommerfeld_coefficient_mJ_per_K2_per_mol_of_atoms": 0.98, "density_g_per_cm3": 6.66, "volume_Å3_per_atom": 18.77, "magnetic_order": "none", "formation_energy_with_spin_orbit_eV_per_atom": 0.173, "band_gap_with_spin_orbit_eV": 0.0, "states_at_fermi_level_with_spin_orbit_per_eV_per_atom": 0.42, "dimensions_of_bonding": 3, "is_polar": false, "nearest_neighbours_Å": {"Ga–Ga": 2.86, "Zn–Ga": 2.86, "Ga–Sn": 2.96}, "neighbours": {"Zn": "12 Ga (8 at 2.86 and 4 at 2.96 Å) [cuboctahedron]", "Ga1": "8 Ga at 2.86 Å and 4 Zn at 2.96 Å [cuboctahedron]", "Ga2": "4 Sn at 2.96 Å and 8 Ga at 3.14 Å [cuboctahedron]", "Ga3": "2 Zn at 2.86 Å, 8 Ga (2 at 2.86, 4 at 2.96 and 2 at 3.14 Å) and 2 Sn at 3.14 Å [cuboctahedron]", "Sn": "12 Ga (4 at 2.96 and 8 at 3.14 Å) [cuboctahedron]"}, "lowest_mixture_of_other_formulas": [{"formula": "Ga", "share_of_atoms": 0.75}, {"formula": "Sn", "share_of_atoms": 0.125}, {"formula": "Zn", "share_of_atoms": 0.125}], "energy_above_that_mixture_meV_per_atom": 171, "lower_form_from_a_second_start": {"space_group": "P4/mmm", "cell": {"a": 3.988, "c": 9.448}, "sites": [["Zn", "1a", 0, 0, 0], ["Ga", "1c", 0.5, 0.5, 0], ["Ga", "1d", 0.5, 0.5, 0.5], ["Ga", "4i", 0, 0.5, 0.2251], ["Sn", "1b", 0, 0, 0.5]]}}, "notes_on_the_results": {"notes": ["Started from a learned potential's guess instead, DFT relaxes the crystal into another form, with space group P4/mmm and 18.79 Å³ per atom, which is 4 meV per atom lower.", "Neighbours in that form: Zn has 12 Ga (4 at 2.82 and 8 at 2.92 Å) [cuboctahedron]. Ga1 has 4 Zn at 2.82 Å and 8 Ga at 2.92 Å [cuboctahedron]. Ga2 has 4 Sn at 2.82 Å and 8 Ga at 3.27 Å [distorted cuboctahedron]. Ga3 has 8 Ga (4 at 2.82, 2 at 2.92 and 2 at 3.27 Å), 2 Zn at 2.92 Å and 2 Sn at 3.27 Å [cuboctahedron]. Sn has 12 Ga (4 at 2.82 and 8 at 3.27 Å) [distorted cuboctahedron]. The shortest Zn–Zn distance is 3.99 Å and Sn–Sn 3.99 Å.", "The other values and the later notes are of the crystal, and not of that form.", "No moments survive from a start with parallel spins."]}, "run_times": {"relaxation_and_ground_state": ["The learned potential PET-MAD, first guess at the structure, which DFT may not use (8 atoms): 9 s on 4 vCPUs (Intel Xeon).", "r²SCAN single point, 6 runs (8 atoms): from 8 s (192 k-points, light settings) to 25 s (216 k-points, spin-polarised, light settings) on 4 vCPUs (Intel Xeon), summing to 91 s.", "r²SCAN relaxation, 4 runs (8 atoms): from 15 s (100 k-points, 4 steps) to 53 s (256 k-points, 7 steps) on 4 vCPUs (Intel Xeon), summing to 2.1 min.", "r²SCAN relaxation, 2 runs (8 atoms, 576 k-points): 16 s (11 steps) and 22 s (21 steps) on 16 vCPUs (AMD EPYC).", "r²SCAN single point with band energies (8 atoms, 294 k-points, bands at 158 k-points): 25 s on 4 vCPUs (Intel Xeon).", "r²SCAN single point with density of states (8 atoms, 128 k-points, 1,024-point k-mesh for the density of states): 19 s on 4 vCPUs (Intel Xeon).", "r²SCAN+SOC single point with density of states (8 atoms, 128 k-points, 1,024-point k-mesh for the density of states): 11 s on 16 vCPUs (AMD EPYC).", "Together these used 31 vCPU-minutes."]}}